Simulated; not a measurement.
{"formula": "Mg4Ga5Al2", "space_group": "P2/m", "property": "electric field gradients and quadrupole couplings", "method": {"name": "r²SCAN", "program": "dft", "known_error": "In our tests on 74 crystals, 83 quadrupole couplings of various elements lay typically 10% from the measured ones, and within 25% four times in five, though small ones can be far off."}, "notes": ["The gradients are for atoms at rest. Vzz is the tensor's principal value of largest size. A coupling is the size of eQVzz/h, for the isotope's tabulated quadrupole moment Q (Stone, IAEA, INDC(NDS)-0833, 2021). A site's number counts its element's sites in the structure's order."], "caution": "Some of these results are doubtful; see the notes after them.", "values": {"sites": {"Mg1": {"Vzz_1e21_V_per_m2": 0.33, "asymmetry": 0.28, "isotope": "25Mg", "quadrupole_coupling_size_MHz": 1.58, "highest_NQR_line_MHz": 0.468}, "Mg2": {"Vzz_1e21_V_per_m2": 0.4, "asymmetry": 0.75, "isotope": "25Mg", "quadrupole_coupling_size_MHz": 1.95, "highest_NQR_line_MHz": 0.537}, "Ga1": {"Vzz_1e21_V_per_m2": -3.6, "asymmetry": 0.17, "isotope": "69Ga", "quadrupole_coupling_size_MHz": 14.9, "highest_NQR_line_MHz": 7.48}, "Ga2": {"Vzz_1e21_V_per_m2": 3.53, "asymmetry": 0.41, "isotope": "69Ga", "quadrupole_coupling_size_MHz": 14.6, "highest_NQR_line_MHz": 7.5}, "Ga3": {"Vzz_1e21_V_per_m2": -3.51, "asymmetry": 0.81, "isotope": "69Ga", "quadrupole_coupling_size_MHz": 14.5, "highest_NQR_line_MHz": 8.01}, "Al": {"Vzz_1e21_V_per_m2": 1.17, "asymmetry": 0.8, "Vzz_axis": "along b", "isotope": "27Al", "quadrupole_coupling_size_MHz": 4.16, "highest_NQR_line_MHz": 1.14}}}, "structure": {"cell": {"a": 7.162, "b": 3.015, "c": 9.332, "beta": 94.7}, "sites": [["Mg", "2m", 0.2074, 0, 0.5607], ["Mg", "2m", 0.3289, 0, 0.1005], ["Ga", "1b", 0, 0.5, 0], ["Ga", "2n", 0.0687, 0.5, 0.2923], ["Ga", "2n", 0.3069, 0.5, 0.8329], ["Al", "2n", 0.4387, 0.5, 0.3628]], "relaxed_in": "r²SCAN", "starting_structure": "a calculated one from the Alexandria database"}, "ground_state": {"method": "r²SCAN", "program": "dft", "energy_above_hull_meV_per_atom": 78, "magnetic_order": "none"}, "notes_on_the_results": {"notes": ["By Löwdin's projections, Al's p orbital along the axis of Vzz holds 0.79 electrons, and the two across it 0.89 each on average. These counts move charge from anions to cations, so they compare only between sites with like neighbours, and to about 0.03 electron. In our tests an imbalance of under 0.2 electron followed the gradient poorly.", "At Mg1, Mg2, Ga1, Ga2 and Ga3, a coarser mesh of k-points may change the gradient by up to a quarter, or by 0.04 × 10²¹ V/m² where it is small.", "Where the asymmetry is near 1, Vzz's sign and axis say little."]}, "run_times": {"this_property": ["r²SCAN single point with electric field gradients, 2 runs (11 atoms): 10 s (440 k-points) and 19 s (936 k-points) on 16 vCPUs (AMD EPYC).", "r²SCAN single point (11 atoms, 440 k-points): 13 s on 16 vCPUs (AMD EPYC).", "Together these used 11 vCPU-minutes."]}}